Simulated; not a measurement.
{"formula": "Zr5CuSn3", "space_group": "P6_3/mcm", "property": "Mössbauer parameters", "of": {"nucleus": "119Sn"}, "method": {"name": "r²SCAN", "program": "dft", "known_error": "In our tests its isomer shifts missed 27 measured ones by 0.12 mm/s on average, and its splittings were typically a quarter off, and too large for tin(II)."}, "notes": ["The parameters are for atoms at rest. Velocities are for the γ ray of 23.87 keV. The splitting has the sign of eQVzz, for the excited level's tabulated quadrupole moment Q of −132 mb (Stone, IAEA, INDC(NDS)-0833, 2021).", "The isomer shift is against CaSnO₃ or SnO₂, from the density at the nucleus by a straight line that is fitted to the measured shifts of 27 sites. How well it ranks similar crystals hasn't been tested.", "Spin–orbit coupling is left out, which can move the gradients at and beside Sn. In our tests it moved some heavy elements' by next to nothing, and Bi's in Bi₂Se₃ by over half.", "Where the asymmetry is near 1, the signs and Vzz's axis say little."], "values": {"sites": {"Sn": {"isomer_shift_mm_per_s": 1.69, "quadrupole_splitting_mm_per_s": -0.78, "Vzz_1e21_V_per_m2": 8.47, "asymmetry": 0.83, "Vzz_axis": "along c"}}}, "structure": {"cell": {"a": 8.651, "c": 5.869}, "sites": [["Zr", "4d", "1/3", "2/3", 0], ["Zr", "6g", 0.2616, 0, 0.25], ["Cu", "2b", 0, 0, 0], ["Sn", "6g", 0.6136, 0, 0.25]], "relaxed_in": "r²SCAN", "starting_structure": "a calculated one from the Materials Project"}, "ground_state": {"method": "r²SCAN", "program": "dft", "energy_above_hull_meV_per_atom": 0, "magnetic_order": "none"}, "notes_on_the_results": {"notes": ["By Löwdin's projections, Sn's valence shell holds 1.34 s and 3.18 p electrons, of which the p orbital along the axis of Vzz holds 1.00 electrons, and the two across it 1.09 each on average. These counts move charge from anions to cations, so they compare only between sites with like neighbours, and to about 0.03 electron. In our tests an imbalance of under 0.2 electron followed the gradient poorly. In a few test crystals an s electron was worth about +3.6 mm/s of shift, and a p electron −0.4."]}, "run_times": {"this_property": ["r²SCAN single point with electric field gradients, 2 runs (18 atoms): 12 s (324 k-points) and 14 s (704 k-points) on 16 vCPUs (AMD EPYC).", "r²SCAN single point (18 atoms, 324 k-points): 20 s on 16 vCPUs (AMD EPYC).", "Together these used 12 vCPU-minutes."]}}